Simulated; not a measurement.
{"formula": "RbCu2Br2Cl", "space_group": "Cmcm", "property": "relaxed structure and formation energy", "method": {"name": "r²SCAN+rVV10", "program": "dft"}, "notes": ["A learned potential took the relaxation's first steps, and DFT finished it. No distortion of lower symmetry was looked for, except any that an order of spins or orbitals brings, so the crystal may be unstable against one.", "The hull is built from a list of measured and predicted phases of these elements, in the same method. Most of those were relaxed by a learned potential and then loosely by DFT, which in a few left the potential's cell as it was.", "In our tests the cohesive energies of 22 transition metals missed by 0.4 eV per atom on average, and a compound carries its elements' errors in proportion.", "The formation energy is relative to bcc Rb, fcc Cu, solid Br₂ and Cl₂ molecules.", "Our list of phases has no other structure of this formula, so none was compared.", "r²SCAN binds monovalent Cu in halides too weakly against divalent Cu and the metal, by 0.3 to 0.5 eV for each Cu atom in our tests against measurement. So it makes the real CuCl, CuBr and CuI unstable, and halides with less Cu too stable.", "r²SCAN+rVV10 puts Cu's and Ag's filled d levels too high, so such a compound's gap is typically 1 to 2 eV too narrow, and can close."], "structure": {"cell": {"a": 9.926, "b": 12.252, "c": 5.146}, "sites": [["Rb", "4c", 0, 0.2054, 0.25], ["Cu", "8e", 0.3339, 0, 0], ["Br", "8g", 0.2102, 0.8679, 0.25], ["Cl", "4c", 0, 0.6039, 0.25]], "relaxed_in": "r²SCAN+rVV10", "before_relaxation": {"source": "a calculated one from the Alexandria database", "space_group": "Cmcm", "cell": {"a": 10.166, "b": 13.197, "c": 5.176}, "sites": [["Rb", "4c", 0, 0.2165, 0.25], ["Cu", "8e", 0.3295, 0, 0], ["Br", "8g", 0.2129, 0.8726, 0.25], ["Cl", "4c", 0, 0.5949, 0.25]]}}, "values": {"formation_energy_eV_per_atom": -0.982, "energy_above_hull_meV_per_atom": 28, "cohesive_energy_eV_per_atom": 3.21, "band_gap_eV": 2.11, "gap_is_direct": true, "least_direct_gap_eV": 2.11, "density_g_per_cm3": 4.33, "volume_Å3_per_atom": 26.07, "magnetic_order": "none", "dimensions_of_bonding": 3, "is_polar": false, "nearest_neighbours_Å": {"Cu–Br": 2.4, "Cu–Cl": 2.45, "Rb–Br": 3.43}, "neighbours": {"Rb": "6 Br (4 at 3.43 and 2 at 3.50 Å) and 2 Cl at 3.48 Å", "Cu": "2 Br at 2.40 Å, 2 Cl at 2.45 Å and 2 Cu at 2.57 Å [CuBr₂Cl₂ tetrahedron, angles 95 to 119°]", "Br": "2 Cu at 2.40 Å (65° apart) and 3 Rb (2 at 3.43 and 1 at 3.50 Å)", "Cl": "4 Cu at 2.45 Å and 2 Rb at 3.48 Å"}, "lowest_mixture_of_other_formulas": [{"formula": "Rb2CuBr2Cl2", "space_group": "Cmce", "share_of_atoms": 0.583, "formation_energy_eV_per_atom": -1.53, "structure_is_from": "the Materials Project"}, {"formula": "Cu3Br4", "space_group": "P-43m", "share_of_atoms": 0.292, "formation_energy_eV_per_atom": -0.405, "structure_is_from": "OQMD"}, {"formula": "Cu", "share_of_atoms": 0.125}], "energy_above_that_mixture_meV_per_atom": 28}, "notes_on_the_results": {"notes": ["Through its 2 Br and 2 Cl, Cu shares edges with 3 Cu, and corners with 2 Cu (Cu–Cl–Cu 117°). That count leaves out Rb.", "No moments survive from a start with parallel spins.", "The band gap is direct, at Γ."], "on_the_method": {"known_error": "On compounds with a large volume per atom in our tests, it missed measured formation enthalpies by 0.06 eV per atom and volumes by 1.7% on average. Its competing phases and elements may have used any of our builds. Put on one zero, their energies agreed within 0.13 meV per atom in nine of ten, but about one magnetic run in fifty ended in another state."}}, "run_times": {"relaxation_and_ground_state": ["The learned potential PET-MAD, first guess at the structure, which DFT may not use (12 atoms): 11 s on 4 vCPUs (Intel Xeon).", "r²SCAN+rVV10 single point, 2 runs (12 atoms): 15 s (32 k-points, spin-polarised) and 17 s (120 k-points) on 4 vCPUs (Intel Xeon).", "r²SCAN+rVV10 relaxation, 2 runs (12 atoms, 32 k-points): 16 s (2 steps) and 21 s (6 steps) on 4 vCPUs (Intel Xeon).", "r²SCAN+rVV10 single point with band energies (12 atoms, 32 k-points, bands at 56 k-points): 9 s on 16 vCPUs (Intel Xeon).", "r²SCAN+rVV10 single point with band energies (12 atoms, 32 k-points, bands at 4 k-points): 15 s on 4 vCPUs (Intel Xeon).", "Together these used 8.7 vCPU-minutes."]}}